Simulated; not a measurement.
{"material": "amorphous Si₁₈Sb₅Te₅₁.₆Se₂₅.₄", "family": "chalcogenide glasses", "design": {"Ge": 0, "As": 0, "Sb": 5, "Si": 18, "Ga": 0, "chalcogens": {"Te": 67, "Se": 33}}, "nominal_atomic_percent": {"Si": 18, "Sb": 5, "Te": 51.59, "Se": 25.41}, "method": "One small cell of this glass, which a learned potential quenched from the melt. r²SCAN-D3 in the DFT code relaxed the atoms without spin, in a cell whose volume the potential had set, and HSE06 was run on the result. A gap lies between a cell's highest filled and lowest empty levels at Γ. The gap without tail states leaves about four orbitals per hundred atoms out of each band. The formation energy is from the elements' crystals, with no correction. The quench is many orders of magnitude faster than any real melt's, and the glass has no hydrogen or pores, so a deposited film may be denser or lighter. This composition may crystallise or unmix when it is really melted. In tests r²SCAN-D3 lowered the potential's resting cells by 20 to 75 meV/atom, so the potential's structures are approximate. No glass with Sb and without Ge was compared with measurements. In such selenides this potential has given Sb four Se at 2.72 Å, where measured Ge–Ga–Sb–Se glasses have three at 2.58 Å, so this network may be its artefact.", "check_against_measurements": "None of these values has been checked against measurements.", "atoms_in_the_cell": {"Sb": 4, "Se": 21, "Si": 15, "Te": 42}, "shows_crystalline_order": false, "formation_energy_ev_per_atom": -0.09, "r2scan_gap_ev": 0.293, "r2scan_gap_without_tail_states_ev": 1.293, "hse06_gap_ev": 0.535, "hse06_gap_without_tail_states_ev": 1.7, "relaxation": {"converged": true, "steps": 15, "energy_change_ev": -1.838, "largest_force_left_ev_per_angstrom": 0.059}, "structure_from_the_learned_potential": {"cubic_cell_side_angstrom": 14.258, "positions_angstrom": {"Sb": [[1.355, 11.54, 1.133], [11.215, 5.223, 6.256], [7.148, 12.641, 13.024], [1.959, 4.384, 6.695]], "Se": [[11.669, 0.421, 6.442], [4.449, 14.171, 7.869], [5.305, 0.727, 4.567], [13.112, 11.76, 9.019], [4.98, 11.281, 5.387], [2.165, 9.046, 4.993], [5.054, 13.414, 1.035], [7.464, 3.03, 12.148], [4.418, 3.53, 6.996], [10.168, 8.556, 11.74], [11.435, 11.037, 0.076], [13.918, 13.512, 12.42], [6.91, 9.238, 9.862], [1.019, 0.248, 9.049], [10.427, 9.453, 8.27], [5.175, 11.967, 11.445], [9.525, 0.978, 14.085], [7.35, 10.101, 13.575], [8.66, 12.505, 2.132], [1.192, 12.307, 5.905], [7.188, 6.748, 12.967]], "Si": [[3.917, 1.455, 6.234], [8.534, 8.284, 8.513], [3.839, 7.476, 5.0], [6.059, 4.781, 12.55], [0.902, 12.375, 8.185], [9.413, 0.705, 5.982], [10.408, 11.008, 2.107], [9.895, 0.176, 1.972], [8.273, 2.905, 0.042], [11.302, 1.913, 8.148], [5.667, 13.355, 6.115], [2.913, 10.811, 6.266], [8.335, 9.909, 11.535], [13.47, 13.699, 10.194], [9.118, 6.521, 11.73]], "Te": [[8.908, 2.545, 7.636], [2.753, 3.142, 10.757], [0.349, 4.263, 11.572], [2.602, 5.434, 4.143], [12.928, 2.128, 0.492], [1.477, 1.54, 5.475], [1.346, 5.731, 13.695], [9.478, 8.765, 2.708], [1.974, 0.826, 2.747], [9.1, 12.221, 10.996], [1.079, 11.345, 12.578], [13.704, 7.76, 8.554], [9.772, 4.767, 0.852], [8.127, 12.845, 6.518], [4.527, 5.25, 10.599], [8.791, 5.864, 9.315], [12.4, 14.204, 2.283], [6.354, 2.748, 1.653], [13.17, 7.111, 5.431], [13.535, 8.192, 11.346], [11.881, 11.62, 4.047], [7.569, 8.038, 6.191], [2.732, 10.722, 8.788], [8.944, 1.761, 3.703], [12.793, 3.948, 8.224], [2.052, 6.854, 8.451], [4.975, 7.31, 7.241], [10.94, 4.987, 12.627], [3.835, 7.873, 1.166], [0.267, 9.049, 1.999], [3.256, 0.334, 13.989], [10.208, 9.447, 5.369], [1.877, 8.115, 12.246], [4.25, 0.066, 11.377], [11.475, 0.969, 10.473], [12.437, 8.65, 0.275], [4.056, 10.73, 1.141], [5.647, 7.814, 3.269], [0.987, 3.122, 1.549], [12.27, 3.653, 4.148], [4.538, 4.315, 0.269], [12.96, 5.99, 2.834]]}}, "structure_relaxed_by_dft": {"cubic_cell_side_angstrom": 14.258, "positions_angstrom": {"Sb": [[1.082, 11.422, 0.834], [11.261, 5.312, 6.249], [7.213, 12.748, 12.855], [1.547, 4.523, 6.356]], "Se": [[11.562, 0.538, 6.463], [4.409, 14.18, 7.893], [5.483, 1.05, 4.833], [13.255, 11.696, 9.118], [4.909, 11.505, 5.213], [2.361, 8.984, 4.971], [4.785, 13.154, 1.002], [7.29, 2.912, 12.31], [3.909, 3.572, 7.321], [10.06, 8.439, 12.03], [11.712, 10.951, 0.27], [14.221, 13.644, 12.261], [7.062, 9.389, 9.898], [0.957, 0.257, 8.679], [10.655, 9.401, 8.302], [5.244, 12.175, 11.253], [9.498, 1.015, 14.188], [7.233, 10.238, 13.541], [8.824, 12.474, 2.094], [1.013, 11.997, 5.838], [7.108, 6.69, 12.897]], "Si": [[3.837, 1.559, 6.367], [8.646, 8.46, 8.503], [4.061, 7.442, 4.939], [5.954, 4.727, 12.653], [0.964, 12.277, 8.098], [9.291, 0.709, 6.01], [10.52, 10.915, 2.254], [9.939, 0.211, 2.05], [8.194, 2.884, 0.165], [11.153, 2.029, 8.194], [5.706, 13.455, 6.155], [2.952, 10.828, 6.201], [8.432, 10.012, 11.626], [13.567, 13.753, 10.085], [9.017, 6.447, 11.633]], "Te": [[8.71, 2.514, 7.677], [2.689, 3.095, 10.976], [0.319, 4.181, 11.938], [2.843, 5.45, 4.004], [13.291, 1.851, 0.379], [1.562, 1.317, 5.247], [1.111, 5.958, 13.85], [9.416, 8.745, 2.629], [2.567, 1.528, 2.68], [9.475, 12.213, 11.177], [0.866, 11.122, 12.314], [14.021, 8.011, 8.204], [9.666, 4.824, 0.795], [8.125, 12.76, 6.41], [4.428, 5.2, 10.732], [8.686, 5.986, 9.186], [12.449, 14.203, 2.298], [6.295, 2.787, 1.856], [13.457, 6.901, 5.453], [13.255, 8.025, 10.968], [11.9, 11.394, 4.288], [7.585, 8.658, 6.18], [2.901, 10.77, 8.718], [8.906, 1.811, 3.72], [12.521, 4.095, 8.47], [2.147, 6.611, 8.28], [5.212, 7.219, 7.142], [10.746, 4.812, 12.541], [4.337, 7.883, 0.984], [0.472, 8.806, 1.782], [2.978, 0.065, 13.952], [10.344, 9.147, 5.373], [1.566, 7.975, 11.905], [4.204, 0.197, 11.444], [11.604, 1.012, 10.473], [12.521, 8.54, 0.167], [3.758, 10.748, 1.617], [5.893, 7.829, 3.198], [0.612, 3.417, 1.944], [12.387, 3.445, 4.454], [4.49, 4.408, 0.437], [12.434, 5.744, 2.943]]}}, "run_times": ["a learned potential's quench at 0.5 K/ps in LAMMPS, 4 melts to a run, 4 runs (399 to 401 atoms): 5,230 to 6,349 s each on 4 vCPUs (AMD EPYC).", "a learned potential's quench of 6 small cells in LAMMPS (79 atoms): 232 s on 4 vCPUs (AMD EPYC).", "r²SCAN-D3 relaxation, 6 runs (79 to 82 atoms): 244 to 588 s each on 16 vCPUs (AMD EPYC).", "r²SCAN-D3 single point, 6 runs (79 to 82 atoms): 10 to 18 s each on 16 vCPUs (AMD EPYC).", "HSE06 single point, 6 runs (79 to 82 atoms): 28 to 52 s each on 16 vCPUs (AMD EPYC)."]}